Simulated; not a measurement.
{"formula": "MnRhGeO6", "space_group": "P4_2nm", "property": "magnetic ground state among collinear orders", "method": {"name": "r²SCAN+U (U = 1.7 eV on Mn)", "program": "dft", "known_error": "On oxides and halides with a U in our tests, it told rightly whether a magnet has a net moment or is an antiferromagnet in 158 of 184, missed measured ordered moments by 0.3 μB on average, and gave an order to 10 of 11 that really have none. Its competing phases and elements may have used any of our builds. Put on one zero, their energies agreed within 0.13 meV per atom in nine of ten, but about one magnetic run in fifty ended in another state."}, "notes": ["The moments are spins alone, and a site's is that within a sphere whose radius is about 0.4 of its atom's shortest bond. That holds only a third to three quarters of a 4d or 5d ion's spin.", "A label such as O1 counts that element's sites, in the structure's order."], "caution": "Some of these results are doubtful; see the notes after them.", "structure": {"cell": {"a": 4.432, "c": 8.874}, "sites": [["Mn", "2a", 0, 0, 0], ["Rh", "2a", 0, 0, 0.3325], ["Ge", "2a", 0, 0, 0.6649], ["O", "4c", 0.1894, 0.1894, 0.8312], ["O", "4c", 0.1971, 0.1971, 0.5055], ["O", "4c", 0.199, 0.199, 0.1593]], "relaxed_in": "r²SCAN+U (U = 1.7 eV on Mn)", "starting_structure": "a calculated one from the Alexandria database"}, "values": {"magnetic_order": "ferrimagnetic", "kind_of_order_is_decided_in_this_method": true, "net_moment_μB_per_formula_unit": 2.0, "magnetisation_T": 0.27, "site_moments_μB": {"Mn": 2.61, "Rh": -0.48, "O1": -0.1, "O2": -0.05, "O3": -0.04}, "list_of_orders": [{"order": "parallel spins on Mn with Rh opposed", "energy_meV_per_magnetic_atom": 0}, {"order": "spins opposed in none of the Mn–Mn pairs at 4.43 Å and half at 5.43 Å", "energy_meV_per_magnetic_atom": 13.6}, {"order": "spins opposed in all of the Mn–Mn pairs at 4.43 Å and half at 5.43 Å", "energy_meV_per_magnetic_atom": 21}, {"order": "spins opposed in none of the Mn–Mn pairs at 4.43 Å and all at 5.43 Å", "energy_meV_per_magnetic_atom": 27}]}, "ground_state": {"method": "r²SCAN+U", "program": "dft", "energy_above_hull_meV_per_atom": 37}, "notes_on_the_results": {"notes": ["By their coarse meshes of k-points, the list's energies can be several meV off.", "This is the lowest state found from 14 collinear starts. The list's distances and energies, per Mn, are from rougher runs with fewer k-points, on the structure relaxed from parallel spins. With the two compared states relaxed and with the full k-points, the best other state of short period whose large spins aren't parallel (spins opposed in all of the pairs at 4.43 Å and half at 5.43 Å) lies 23 meV per Mn higher. An order that turns over less often, as with two layers up and two down, or unevenly, as with one spin in four, lies closer to parallel spins, at +13.4 meV per Mn with the full k-points, but isn't counted as the best other state. At least one more order whose period is longer than the shortest in its direction lies closer too, and isn't counted either. The list leaves out further states, from +53 up.", "The electrons with a U may settle in several states, and this is the lowest that a search found in this cell.", "The crystal has moments on Rh, which has no U, and in our tests on such compounds so narrow a gap in r²SCAN+U was typically a seventh of HSE06's.", "The ground state leaves out spin–orbit coupling, which is strong on Rh, and can change or remove the moments, and with them the order and any gap."]}}